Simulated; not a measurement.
{"formula": "ZrCu4Ag", "space_group": "F-43m", "property": "dilute substitutional solute", "of": {"solute": "Sb"}, "method": {"name": "r²SCAN supercell, relaxed in a fixed cell and corrected for its strain", "program": "dft", "known_error": "In pure non-magnetic metals, plain r²SCAN missed 22 measured heats of solution by 0.13 eV on average and up to 0.5, 32 changes of volume by 0.6 Å³ and up to 3.8, with transition metals' the worst, and 18 bindings with a vacancy by 0.07 eV and up to 0.2, and all three heats at saturation were 0.3 to 0.7 eV too high; no compound was checked."}, "notes": ["One atom of Sb took the place of one of Ag or Cu or Zr in a supercell of 48 atoms that repeats every 9.8 Å, and the atoms were relaxed in the fixed cell. Each of three unlike sites was calculated."], "values": {"replaces": "Ag", "heat_of_solution_from_its_element_eV": -0.16, "chemical_potential_of_the_replaced_atom_for_that_heat_from_its_element_eV": -0.14, "heat_of_solution_at_saturation_eV": 0.71, "change_of_volume_Å3_per_solute_atom": 4.8}, "structure": {"cell": {"a": 6.935}, "sites": [["Zr", "4a", 0, 0, 0], ["Cu", "16e", 0.6244, 0.6244, 0.6244], ["Ag", "4c", 0.25, 0.25, 0.25]], "relaxed_in": "r²SCAN", "starting_structure": "a calculated one from the Materials Project"}, "ground_state": {"method": "r²SCAN", "program": "dft", "energy_above_hull_meV_per_atom": 0, "magnetic_order": "none"}, "notes_on_the_results": {"notes": ["Its heat of solution on Ag is −0.16 eV, counted from rhombohedral Sb (space group R-3m), so dissolving it gives off heat. That is for the growth of the host that favours the solute most, with a chemical potential, counted from the element at 0 K, of −0.14 eV for Ag, in equilibrium with elemental Cu and solid Zr₁₄Cu₅₁ from the Materials Project. The heat would be −0.05 eV on Cu and 0.59 eV on Zr, in the growth that favours each. So those differences needn't be site preferences. The Sb prefers the site of Ag to that of Cu by 0.29 eV where the host is grown poorest in Ag, the site of Cu to that of Ag by 0.02 eV where it is poorest in Cu, and the site of Ag to that of Cu by 0.15 eV where it is poorest in Zr. At saturation the heat on Ag is 0.71 eV, with chemical potentials, counted from the elements at 0 K, of −0.74 eV for Sb and 0.00 eV for Ag, in equilibrium with elemental Ag, elemental Cu and solid Zr₅CuSb₃ from the Materials Project. The higher the heat at saturation, the less dissolves.", "With the Sb on Ag, relaxing moves the nearest atoms: 12 Cu by 0.03 Å outwards; 4 Zr by 0.11 Å outwards. The Sb stays on the site, and as nearest neighbours has 12 Cu at 2.91 Å and 4 Zr at 3.11 Å. By the cell's stress and the host's bulk modulus, each atom of Sb would swell the crystal by 4.8 Å³, or 35% of a mean atom's volume. For the fixed cell's strain, 0.01 eV has been taken off its energy there. This state has no moments, and no run started with one on the solute.", "On Cu the Sb would change the volume by +12.0 Å³, and has 6 Cu at 2.54 Å, 3 Ag at 2.97 Å and 3 Zr at 3.01 Å. On Zr it would change the volume by +2.7 Å³, and has 12 Cu at 2.89 Å and 4 Ag at 3.05 Å.", "No site between the atoms was calculated. Each cell was relaxed again after the Sb had been pushed 0.3 Å off its place, so that no symmetry could hold it. That gained no more than 0.02 eV. A lower form may still have been missed. Zero-point motion and the entropy of vibrations are left out."]}, "run_times": {"this_property": ["Choice of a supercell: 3 s on 16 vCPUs (AMD EPYC).", "r²SCAN single point (6 atoms, 12×12×12 k-mesh): 15 s on 4 vCPUs (Intel Xeon 6975P-C).", "r²SCAN single point, 2 runs (6 atoms, 12×12×12 k-mesh): 16 s each on 4 vCPUs (AMD EPYC).", "r²SCAN single point, 6 runs (48 atoms): from 20 s (3×3×3 k-mesh, spin-polarised) to 1.8 min (6×6×6 k-mesh) on 16 vCPUs (AMD EPYC), summing to 5.0 min.", "r²SCAN relaxation in a fixed cell, 9 runs (48 atoms, 3×3×3 k-mesh): from 16 s (4 steps) to 90 s (5 steps) on 16 vCPUs (AMD EPYC), summing to 5.8 min.", "Together these used 2.9 vCPU-hours.", "Its runs, timed or not, include those on the perfect crystal, but not any shared ones behind its elements' energies and its competing phases."]}}